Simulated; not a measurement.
{"formula": "SrSc2(SeO3)4", "space_group": "P-1", "property": "point defect", "of": {"defect": "Cl on O's site", "site": ["O", "2i", 0.1489, 0.6528, 0.8983]}, "method": {"name": "HSE06 supercell at one k-point, with the atoms held where r²SCAN left them after a search in PBEsol, and corrected for its size", "program": "VASP 6.6.1, with our DFT code for the band gap and the permittivities, and pydefect 0.10.1 for the correction"}, "notes": ["Only the nearest neighbours are listed, so longer bonds may be left out.", "The remaining notes are on the crystal's structure and ground state.", "The gap in r²SCAN is typically 20 to 30% too narrow, by our tests."], "caution": "Some of these results are doubtful; see the notes after them.", "structure": {"cell": {"a": 5.323, "b": 7.026, "c": 7.769, "alpha": 85.86, "beta": 89.14, "gamma": 84.6}, "sites": [["Sr", "1a", 0, 0, 0], ["Sc", "1b", 0, 0, 0.5], ["Sc", "1e", 0.5, 0.5, 0], ["Se", "2i", 0.0111, 0.5472, 0.7337], ["Se", "2i", 0.478, 0.1924, 0.6921], ["O", "2i", 0.023, 0.7098, 0.5642], ["O", "2i", 0.1489, 0.6528, 0.8983], ["O", "2i", 0.2365, 0.9385, 0.2835], ["O", "2i", 0.2837, 0.0168, 0.6795], ["O", "2i", 0.3016, 0.4285, 0.2198], ["O", "2i", 0.4161, 0.2388, 0.9029]], "relaxed_in": "r²SCAN", "starting_structure": "a guess, made by putting other elements into another crystal's structure, and relaxing or resizing it with learned potentials"}, "values": {"host_band_gap_eV": 5.63, "stable_charges": [1, 0, -1], "transition_levels": [{"charges": "+1/0", "above_valence_band_eV": 2.85, "below_conduction_band_eV": 2.78}, {"charges": "0/-1", "above_valence_band_eV": 3.24, "below_conduction_band_eV": 2.38}]}, "ground_state": {"method": "r²SCAN", "program": "our DFT code", "energy_above_hull_meV_per_atom": 2, "magnetic_order": "none"}, "notes_on_the_results": {"notes": ["Charges from +1 to −1 were calculated, in a supercell of 76 atoms whose images lie 10.6 Å apart. There, at one mean-value k-point, away from Γ, VASP relaxed 13 defect structures with PBEsol, and then, with r²SCAN, the best at each charge that the defect held. A relaxation stops, often at its first step in the second functional, once it is predicted to gain under 4 meV more in the first or 8 meV in the second, and that gain is counted. One that runs out of steps may have up to 50 meV left. The size correction (after Kumagai and Oba) uses a static permittivity of 9 to 46 by axis. Of three sites it is on the one that is lowest at a charge of +1, by 0.22 and 0.27 eV in PBEsol. Its other charges were started only there, and on another site its levels may differ. Of the six sites that O has, only three were calculated.", "VASP then ran HSE06 on three of the defect's structures and on the perfect cell, with the atoms held. Those are the states that were stable in r²SCAN or might become so, and the hybrid hasn't tested any other charge. The valence-band top is the perfect cell's highest level, moved by r²SCAN's step from its k-point to the true top, and the gap of 5.6 eV is HSE06's by our DFT code.", "As the Fermi level rises through the gap, the defect's charge goes from +1 to 0, then −1. (+1/0) lies 2.85 eV above the valence-band top and 2.78 eV below the conduction-band bottom. (0/−1) lies 3.24 eV above the valence-band top and 2.38 eV below the conduction-band bottom.", "Counting from the valence-band top, the study from r²SCAN's energies, in the same gap, has (+1/0) at 2.82 eV; (0/−1) at 3.16 eV.", "At a charge of +1, it has 1 Se at 2.50 Å, 1 Sc at 2.60 Å, 1 Sr at 2.89 Å and 1 O at 3.01 Å, where O had 1 Se at 1.73 Å, 1 Sc at 2.19 Å, 1 Sr at 2.66 Å and 1 O at 2.68 Å. At a charge of 0, with one unpaired electron and 58% of the atoms' spin on one Se, it has 1 Sc at 2.50 Å, 1 Sr at 2.80 Å, 1 Se at 2.87 Å and 1 O at 2.97 Å, where O had 1 Se at 1.73 Å, 1 Sc at 2.19 Å, 1 Sr at 2.66 Å and 1 O at 2.99 Å, and lies 0.4 Å off the site, and one Se atom has moved 0.9 Å away from the defect's site. At a charge of −1, it has 1 Sc at 2.45 Å and 1 Sr at 2.80 Å, where O had 1 Se at 1.73 Å, 1 Sc at 2.19 Å and 1 Sr at 2.66 Å (of which 1 Se is now 3.17 Å away), and lies 0.3 Å off the site, and one Se atom has moved 1.2 Å away from the defect's site.", "HSE06 often makes so wide a gap too narrow, by a few tenths of an eV or, in the widest, by over 2 eV, so levels may lie further from one edge or both than is given, and one just inside the true gap may be missed."], "on_the_method": {"known_error": "Twenty donors' levels were 0.13 eV from measured ones on average, but the eight deeper than 0.1 eV were 0.3 off and the worst 1.2."}}, "run_times": {"this_property": ["Our DFT code, r²SCAN single point (19 atoms, 36 k-points): 10 s on 4 vCPUs (Intel Xeon).", "Our DFT code, HSE06 single point with band energies (19 atoms, 24 k-points, bands at 4 k-points): 1.9 min on 16 vCPUs (AMD EPYC).", "Our DFT code, r²SCAN single point with band energies (19 atoms, 64 k-points, bands at 4 k-points): 9 s on 16 vCPUs (AMD EPYC).", "Our DFT code, r²SCAN DFPT Γ-point phonons, permittivity and Born charges with their ground state (19 atoms, 36 k-points, further k-points of its own for the field's response): 46 s on 16 vCPUs (AMD EPYC).", "pydefect, finite-size charge corrections, 14 runs: 2 to 5 s each on 4 vCPUs (AMD EPYC), summing to 54 s.", "Its runs, timed or not, include those on the perfect crystal, and the semilocal search for the defect's structures."]}}